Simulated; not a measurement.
{"formula": "Ni2Rh2Ir", "space_group": "R-3m", "property": "plasma frequency and Fermi velocity", "method": {"name": "r²SCAN", "program": "The DFT code and BoltzTraP2 26.3.1", "known_error": "In our tests on 28 metals, its plasma frequencies missed the measured ones by 13% in the median and were mostly too high, most of all in the magnets Fe and FeSn, at 1.7 and 2.6 times the measured."}, "notes": ["BoltzTraP2 interpolated the bands from 3000 irreducible k-points. The sums over the Fermi surface are at 300 K, without spin–orbit coupling. The plasma frequency is Drude's, unscreened. All electrons are taken to have one mean free path λ, which isn't calculated. Correlations that make electrons heavier are left out.", "These are the figures of the magnetic order that is given, and can change much with that order.", "The remaining notes are on the crystal's structure and ground state.", "r²SCAN can give a metal moments that are too large, or that the real one lacks, and can choose the wrong order."], "caution": "The crystal's structure or ground state is in some doubt; see the notes after the results.", "structure": {"cell": {"a": 2.652, "c": 31.576}, "sites": [["Ni", "6c", 0, 0, 0.197], ["Rh", "6c", 0, 0, 0.4038], ["Ir", "3a", 0, 0, 0]], "relaxed_in": "r²SCAN", "starting_structure": "a calculated one from the Alexandria database"}, "values": {"plasma_frequency_eV": 6.23, "rms_fermi_velocity_1e5_m_per_s": 3.94, "resistivity_times_mean_free_path_1e-16_ohm_m2": 5.65, "lowest_plasma_frequency_eV": 4.79, "highest_plasma_frequency_eV": 6.83, "resistivity_times_mean_free_path_along_best_axis_1e-16_ohm_m2": 4.65, "resistivity_times_mean_free_path_along_worst_axis_1e-16_ohm_m2": 9.91}, "ground_state": {"method": "r²SCAN", "program": "dft", "energy_above_hull_meV_per_atom": 71, "magnetic_order": "antiferromagnetic", "kind_of_order_is_decided_in_this_method": false}, "notes_on_the_results": {"notes": ["The plasma frequency is 6.83 eV in the ab plane and 4.79 along c, with a root mean square of 6.23. On their own k-mesh, these sums have 1.23 states per eV and atom at the Fermi level.", "The resistivity times λ is 4.65 × 10⁻¹⁶ Ω m² in the ab plane and 9.91 along c, with a harmonic mean of 5.65.", "The remaining notes are on the crystal's structure and ground state.", "The magnetic order is undecided, since the lowest states are too close to rank with confidence."]}, "run_times": {"this_property": ["r²SCAN single point with band energies, 19 runs (10 atoms, 800 k-points, spin-polarised): from 21 s (bands at 66 k-points) to 73 s (bands at 320 k-points) on 16 vCPUs, summing to 12 min.", "BoltzTraP2, band interpolation and Boltzmann transport, 5 runs (10 atoms, 40 bands): from 17 s (66 irreducible k-points) to 81 s (3,000 irreducible k-points) on 4 vCPUs (Intel Xeon), summing to 2.8 min.", "Together these used 3.3 vCPU-hours."]}}